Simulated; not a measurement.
{"formula": "V2GeC", "space_group": "P6_3/mmc", "property": "the optical frequencies, with the atoms that move in each", "method": {"name": "lattice dynamics at Γ, starting from the crystal as relaxed in LDA", "program": "our DFT code", "run_in": "LDA", "as_run": ["Our DFT code calculated the vibrations at Γ by perturbation theory in LDA, for the relaxed crystal."], "in_general": "The harmonic frequencies at the zone centre of the primitive cell are calculated in the ground state's own method and magnetic order, for a metal or an insulator. They leave out the longitudinal shift, anharmonicity and the rest of the zone, so they can't show that a crystal is stable. Against 15 or more crystals' measurements, r²SCAN's and HSE06's highest frequency was typically 2 or 3% off, more if soft. Our DFT code gives the force constants, or VASP the forces on displaced atoms, from which our own scripts take them. The scripts impose the crystal's symmetry and the acoustic sum rule, and find the modes."}, "notes": ["Our DFT code calculated the vibrations at Γ by perturbation theory in LDA, for the relaxed crystal."], "values": {"lowest_optical_vibration_at_Γ_in_cm⁻¹": 121, "highest_vibration_at_Γ_without_the_longitudinal_shift_in_cm⁻¹": 713}, "structure": {"cell": {"a": 2.949, "c": 11.95}, "sites": [["V", "4f", "1/3", "2/3", 0.5886], ["Ge", "2c", "1/3", "2/3", 0.25], ["C", "2a", 0, 0, 0]], "relaxed_in": "LDA", "starting_structure": "a calculated one from the Materials Project"}, "notes_on_the_results": {"notes": ["Optical vibrations at Γ in cm⁻¹, each with the element that has the largest share of its kinetic energy: 121 (×2, 97% Ge), 125 (×2, 90% V), 163 (×2, 61% Ge), 169 (91% V), 201 (89% Ge), 272 (×2, 97% V), 277 (×2, 100% V), 294 (61% Ge), 340 (100% V), 373 (89% V), 668 (91% C), 669 (90% C), 709 (×2, 90% C), 713 (×2, 90% C).", "Each element's frequency in cm⁻¹, if one of its atoms moved in every primitive cell, all in step, with the other atoms held, as a root mean square over sites and directions: V 279, Ge 168 and C 663. That leaves out the forces between an atom and its own copies, the nearest 2.9 Å away, so an atom that moved alone could be far faster. The root mean square of all the frequencies at Γ, with the three acoustic ones as zero, is 395 cm⁻¹."]}, "run_times": {"this_calculation": ["Our DFT code, LDA DFPT Γ-point phonons with their ground state (8 atoms, 1,445 k-points): 60 s on 16 vCPUs (AMD EPYC)."]}}